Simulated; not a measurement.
{"formula": "SmZn5", "space_group": "P6/mmm", "property": "phonon-limited electrical resistivity", "method": {"name": "Harmonic phonons and their coupling to the electrons by linear response in r²SCAN, without spin–orbit coupling, and then the Boltzmann equation, whose result our own script scales to the converged plasma energy", "program": "our DFT code", "known_error": "In our tests it gave 0.35 to 1.6 times the measured resistivities of 37 compounds, and typically 0.85 times, but no crystal in those tests has 4f moments."}, "notes": ["The mesh of phonons stands for a supercell 12 Å wide. The electrons' smearing of 0.4 eV, with which the phonons were calculated, can hide a weak charge-density wave. For the sums over the Fermi surface, the phonons and their coupling were interpolated onto a much denser mesh.", "The resistivity that is given without an axis is the inverse of the conductivity's mean over directions, the mean free path is a mean too, and the plasma energy a root mean square.", "The 4f moments of Sm, which would scatter the carriers too, are left out.", "In our tests on 20 superconductors, λ in r²SCAN was typically 1.5 times the value inferred from experiment.", "The remaining notes are on the crystal's structure and ground state.", "Sm is calculated as trivalent, with its 4f electrons held in the core, so their moment and levels are left out. Its PAW file is pslibrary's, regenerated with an added f projector that was set by agreement with VASP."], "caution": "Some of these results are doubtful; see the notes after them.", "structure": {"cell": {"a": 5.318, "c": 4.144}, "sites": [["Sm", "1a", 0, 0, 0], ["Zn", "2c", "1/3", "2/3", 0], ["Zn", "3g", 0.5, 0, 0.5]], "relaxed_in": "r²SCAN", "starting_structure": "a measured one from the Crystallography Open Database"}, "values": {"resistivity_300K_microohm_cm": 23, "resistivity_by_axis_300K_microohm_cm": {"a": 28, "c": 17}, "resistivity_rise_300K_percent_per_K": 0.35, "resistivity_77K_microohm_cm": 4.5, "resistivity_of_8nm_wire_along_best_of_three_axes_300K_microohm_cm": 26, "current_weighted_mean_free_path_300K_nm": 7.5, "drude_lifetime_300K_fs": 9.2, "electronic_thermal_conductivity_by_wiedemann_franz_300K_W_per_m_K": 32, "plasma_energy_eV": 4.8, "plasma_energy_by_axis_eV": {"a": 4.5, "c": 5.4}, "root_mean_square_fermi_speed_1e6_m_per_s": 0.71, "states_of_both_spins_at_fermi_level_per_eV_per_atom": 0.3, "electron_phonon_coupling_lambda": 0.46, "transport_electron_phonon_coupling": 0.46, "phonon_energy_below_which_half_of_the_transport_coupling_lies_meV": 11, "phonon_energy_below_which_half_of_the_resistivity_at_77K_lies_meV": 10}, "ground_state": {"method": "r²SCAN", "program": "our DFT code", "energy_above_hull_meV_per_atom": 0, "magnetic_order_without_4f_moments": "none"}, "notes_on_the_results": {"notes": ["In μΩ cm, the resistivity is 1207 times the transport coupling, λ_tr, over the square of the plasma energy in eV, times 0.98 for how fully 300 K excites the phonons, and times 0.98 for the rest: the current favours the states that scatter least, and the bands change within kT of the Fermi level. The rise with temperature and the value at 77 K are by Ziman's formula, which at 77 K lay 10 to 80% above the full Boltzmann equation in our tests.", "The wire is a square one along c, the best of three directions at right angles, whose walls scatter every electron diffusely. Wires in other directions may differ: in our two tests on cubic metals, they gave up to 7% more in NiAl, and about twice as much in ReO₃.", "The mean free path isn't scaled to the converged plasma energy, and its convergence with the mesh for the Fermi surface wasn't checked. With an eighth of the points on the mesh for the Fermi surface, the resistivity comes out within 1%, and the wire's differs by under 1%. The full mesh's density of states is within 3% of the converged one. The phonons' own mesh wasn't refined. The phonons were calculated directly at none of the wavevectors that would double the primitive cell, so an instability there could be missed.", "The remaining notes are on the crystal's structure and ground state.", "Learned potentials relaxed some other structures of this formula and put them higher, and DFT didn't calculate them, so one may still be lower."]}, "run_times": {"this_property": ["Our DFT code, r²SCAN single point, 2 runs (6 atoms): 6 s (150 k-points) and 17 s (1,200 k-points) on 4 vCPUs (AMD EPYC).", "Our DFT code, r²SCAN relaxation (6 atoms, 441 k-points, 4 steps): 11 s on 4 vCPUs (AMD EPYC).", "Our DFT code, r²SCAN DFPT electron–phonon coupling with its ground state, Boltzmann resistivity and Eliashberg equations (6 atoms, 9×9×9 k-mesh, 3×3×3 q-mesh, 20×20×20 fine k- and q-mesh): 16 min on 60 vCPUs (AMD EPYC).", "Together these used 16 vCPU-hours."]}}